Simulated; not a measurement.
{"formula": "Ca3Fe3N5", "space_group": "P-1", "property": "core-level binding energy in X-ray photoemission", "of": {"line": "N 1s"}, "method": {"name": "HSE06 without the valence electrons' spin–orbit coupling, with a core electron taken out of one atom in a supercell of 88 atoms, and the valence electrons relaxed (ΔSCF)", "program": "dft", "known_error": "In our tests without moments, this calculation in HSE06 missed 25 measured lines of B to Ti by 0.45 eV on average, mostly on the low side."}, "notes": ["The spins were started in the crystal's antiferromagnetic order.", "Counted from the valence band's top, an energy tells as much of that top as of the atom's charge, and a spectrum that is counted from the Fermi level would lie higher.", "The sites of N are numbered as the structure lists them, and a value without a site is the mean over its atoms.", "The energies are the calculation's own, with no measured line to set their scale. In the supercell, the DFT code's search for a lower state of the electrons was off. Satellites, vibrations and surfaces are left out.", "The remaining notes are on the crystal's structure and ground state.", "r²SCAN can choose the wrong magnetic order, or give one to a crystal that really has none."], "caution": "The crystal's structure or ground state is in some doubt; see the notes after the results.", "values": {"binding_energy_from_the_valence_band_top_eV": 394.62, "binding_energy_from_the_valence_band_top_by_site_eV": {"N1": 394.89, "N2": 394.43, "N3": 394.4, "N4": 394.51, "N5": 394.86}, "counted_from": "the valence band's top"}, "structure": {"cell": {"a": 5.647, "b": 6.917, "c": 8.356, "alpha": 107.87, "beta": 106.69, "gamma": 94.9}, "sites": [["Ca", "2i", 0.1556, 0.1637, 0.1985], ["Ca", "2i", 0.1719, 0.372, 0.8873], ["Ca", "2i", 0.3051, 0.9173, 0.6029], ["Fe", "2i", 0.1972, 0.4478, 0.5696], ["Fe", "2i", 0.3874, 0.6289, 0.291], ["Fe", "2i", 0.4073, 0.825, 0.975], ["N", "2i", 0.1099, 0.5681, 0.3793], ["N", "2i", 0.245, 0.7331, 0.1099], ["N", "2i", 0.2525, 0.027, 0.8899], ["N", "2i", 0.327, 0.1994, 0.5066], ["N", "2i", 0.4747, 0.6038, 0.7936]], "relaxed_in": "r²SCAN", "starting_structure": "a calculated one from the Materials Project"}, "ground_state": {"method": "r²SCAN", "program": "dft", "energy_above_hull_meV_per_atom": 0, "magnetic_order": "antiferromagnetic"}, "notes_on_the_results": {"notes": ["The same calculation in plain r²SCAN gives a mean of 395.94 eV. Part of that difference is the core's own, and alike in all of the element's crystals.", "The hole leaves the supercell charged. The DFT code adds 0.19 eV for its periodic images, with the electrons' permittivity of 8.9 to 10.8 that it gives in PBEsol+U.", "The remaining notes are on the crystal's structure and ground state.", "Without a U, the gap in r²SCAN of a compound with moments on an open d shell can be several times too narrow."]}, "run_times": {"this_property": ["HSE06 single point (44 atoms, 16 k-points, spin-polarised): 2.8 min on 16 vCPUs (AMD EPYC).", "PBEsol+U DFPT permittivity and Born charges with their ground state (44 atoms, 64 k-points, further k-points of its own for the field's response, spin-polarised): 5.5 min on 16 vCPUs (Intel Xeon).", "pydefect, image-charge correction: 2 s on 4 vCPUs (AMD EPYC).", "HSE06 ΔSCF core-level binding energy from a ground state and a core-hole run, 5 runs (88 atoms, 8 k-points, spin-polarised): 85 min to 3.0 h each on 32 vCPUs, summing to 13 h.", "r²SCAN single point (44 atoms, 16 k-points, spin-polarised): 14 s on 16 vCPUs (Intel Xeon).", "r²SCAN ΔSCF core-level binding energy from a ground state and a core-hole run, 5 runs (88 atoms, 8 k-points, spin-polarised): 4.3 to 11 min each on 16 vCPUs, summing to 38 min.", "Together these used 414 vCPU-hours."]}}